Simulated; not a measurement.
{"title": "A matched pair for the selective deposition of Co: CoCp(CO)₂, with aniline as the inhibitor, on Co(0001) and on SiO₂", "precursor": "CoCp(CO)₂ [dicarbonyl(cyclopentadienyl)cobalt]", "inhibitor": "aniline", "co-reactant": "H₂ [hydrogen]", "series": ["Selective deposition: each precursor, after aniline, on two surfaces. The first is bare Co(0001), and the second is amorphous SiO₂ with 4.1 OH per nm²", "Selective deposition: CoCp(CO)₂ [dicarbonyl(cyclopentadienyl)cobalt], after each inhibitor, on two surfaces. The first is bare Co(0001), and the second is amorphous SiO₂ with 4.1 OH per nm²"], "method": "Plane-wave PAW DFT, on periodic slabs. Learned potentials quenched any glass and proposed the poses and paths, and r²SCAN+rVV10 refined the lowest, so it gives the structures, bond lengths and charges. The other functionals' energies are single points on those structures, with hybrids only where the slab has a gap. A lower pose or path may exist, and only a few sorts of first reaction were searched. On a layer those were up to three sorts at what is left of the surface, and one attack on the inhibitor.", "known_errors": "Such calculations failed our test of whether they predict a measured selectivity. A kinetic rule, which we fixed beforehand, turned their energies into a call of growth on one surface, on the other, or with no selectivity. It was right for 22 of 50 published cases (44%), where always saying “no selectivity” is right for 25. Of the 25 selective cases it got 6 and had 3 backwards, and it called 9 of the other 25 selective. Where all the functionals agreed it was right for 19 of 38. On 24 further cases it got 11, as does that same guess. This tests the slabs, the energies and that rule together, and says nothing of any one energy's accuracy. The simpler comparisons of rates that are given here weren't tested themselves, and neither they nor the methods' agreement should be read as a forecast of whether or where a film grows. Each surface is one small, ideal patch, which is taken to stay as it is. A rate is that of the most reactive site that was found, however scarce, so a face with few such sites can seem as reactive as one with many. Steps, grain boundaries, dirt, later reactions, the precursor's decomposition in the gas and the growth of nuclei are left out, so a ratio of first steps' rates isn't a film's selectivity. This method's transition states missed our check against measurements: r²SCAN+rVV10 put 18 of 19, mostly of small molecules on silicon and metals, lower against the gas than experiments do, and was off by 0.38 eV on average (76% of their mean size, or 3.7 decades in a rate at 250 °C), and rev-vdW-DF2 by 0.30 eV (59%). A second check judged r²SCAN+rVV10's mean errors by pass marks that we fixed beforehand. Its measurements are mostly of small molecules, and its desorptions mostly of weakly bound ones, near 200 K. The 55 free-energy barriers to desorption from metals were 22% off, mostly too high, which passes, but is no better than guessing one value for all (rev-vdW-DF2 was 30% off, mostly too low, and misses). Without Au and Ag r²SCAN+rVV10's error is 32%, which would miss. The 31 on bare oxides and graphite were 18% off, which passes (rev-vdW-DF2 was 29% off, and misses). The 20 prefactors of desorption were 1.5 decades off, mostly too high, which only just passes, but is no better than guessing one value for all. The 16 free-energy barriers to a first reaction on metals were 26% off, mostly too low, which misses (rev-vdW-DF2 was 26% off, mostly too low, and misses). The 14 free-energy barriers to a layer's decomposition on metals were 51% off, mostly too high, which misses, and is no better than guessing one value for all (rev-vdW-DF2 was 50% off, and misses). The worst was four times too high, in a perfect layer that left its fragments no free site, and 3 more layers gave no value. The 10 chances that a precursor reacts at a collision were 4.2 decades off, too high in 8, which misses, and is no better than guessing one value for all (rev-vdW-DF2 was 4.0 decades off, too high in 8, and misses). About half of those references are our estimates from the dose that saturates a face, whereas the calculation is for its best site. The 12 chances that H₂ or CH₄ reacts at a collision with a metal were 1.6 decades off, too high in 12, which passes (rev-vdW-DF2 was 1.0 decades off, too high in 10, and passes). The 43 full layers' densities were 27% off, which misses. On metals the outcome was right for 42 of 43 molecules that react on heating, and 18 of 27 that leave whole, which misses. Another 5 of its slowest cases hadn't ended. No rate was checked for a precursor of Mo, Ru or Hf, on a native oxide, or for any precursor on a layer. The SiO₂ slab isn't in its lowest form. The values here count from the slab as it was prepared, unless they say otherwise.", "definitions": "Energies are electronic ones, in eV, with no zero-point term. A binding energy, a top and a reaction energy count from the surface and the molecule apart, and are negative where they lie lower. A reaction's top is its highest saddle, or what stands in for one, and its products may lie higher still. Its barrier is that top above the whole molecule's bound state, as it's given. No barrier was searched between that state and the gas or a path's start, so the desorption barrier is taken as the binding's size. A reaction's values are those of the site where its path was followed, and its product may lie lower at another. A table of the fastest reaction's rates takes each method's own fastest at each temperature. But on a layer each reaction's way in from the gas was followed too, and gives the top where it's the harder step. A layer's loss counts from the intact layer, with any co-reactant apart. It's that of one of the better-held molecules, so a weaker one may go sooner, and the last ones later. A method that has no value for it is given r²SCAN+rVV10's in the fates. Those and the uptakes are a freshly dosed layer's, before any co-reactant. A star marks what is bound to the surface, and ·H a molecule or ligand that has taken up a hydrogen.", "rates": {"about": "Rates are by transition-state theory, from each named method's energies on r²SCAN+rVV10's structures, with a value for each temperature. The spread is the range of the methods' logarithms. rev-vdW-DF2 and optB88-vdW are close kin, so their agreement shows little. Gases are ideal, with their translation, rigid rotation, symmetry number and spin. Calculated vibrations are r²SCAN+rVV10's harmonic ones, of the whole molecule and of the surface's light atoms that it engages. A small imaginary one counts as real, and any under 50 cm⁻¹ is raised to that. Estimated vibrations come from a rule of ours, which turns a gas's rigid motions into soft vibrations and is fitted to calculated ones, so their prefactors are only typical ones. On 919 calculated states, most of them outside that fit, it misses the free energy's thermal part by 12% on average (about 13-fold in a rate at 280 °C), and by far more with bulky ligands, so it's shifted to match a like calculated state where there is one. For a bulky precursor that is bonded or reacting on an insulator's layer, that shift instead comes from fits of ours to how tightly its structure is held, made on about 4,000 calculated states. With each face left out in turn, they miss those states' thermal part by 5% on average (about threefold in a rate at 250 °C). They're less sure in the most crowded states, and at a top that is no saddle. On a conductor's layer the same fits are used, and are less sure, since they were made on insulators. They're corrected there by half of their mean miss on the clean face, for that precursor or else for others. Every site is taken to cover 0.2 nm², to match the calculated one, to ignore its neighbours and to trap each molecule that strikes it while it's empty. Desorption follows from that by detailed balance. “At once” marks a constant over kT/h, about 10¹³ s⁻¹, where this theory fails and no spread is given. A reaction's rate is how fast an unreacted site is converted for good, if that were its only reaction. A product can fall back until its by-product leaves, or until a further step uses it up, which is assumed to take a second. Only the time that a site spends unreacted is counted, so a rate can exceed that step's. A layer's group that leaves as a molecule counts as lost only once it's in the gas. An H atom that splits off an arriving molecule on a metal is assumed not to return. The rate includes the wait for a molecule, so it can't exceed the collisions, and methods that all reach that limit may still differ on the barrier. Tunnelling, other conformers and a weakly bound molecule's free gliding are left out, so the spread isn't the whole error. These are single steps on an ideal face, and not rates of growth.", "celsius": [150, 250, 350], "pressures_Pa": {"precursor": 10, "inhibitor": 100, "co-reactant": 100}}, "surfaces": {"Co(0001)": {"is": "bare Co(0001)", "work_function_eV": {"r²SCAN+rVV10": 5.11}}, "SiO₂": {"is": "amorphous SiO₂ with 4.1 OH per nm²", "note": "This is one patch of 1.5 nm² of one glass, whose sites differ from each other and from other patches'. It has strained small rings, and hollows about 5 Å deep.", "slab's_band_edges_from_the_vacuum_eV": {"r²SCAN+rVV10": {"highest_filled": -8.15, "lowest_empty": -1.93}, "HSE06-D3(BJ)": {"highest_filled": -9.09, "lowest_empty": -1.75}}}}, "precursor_on_the_clean_surfaces": {"Co(0001)": {"cell": "0.84 nm², 64 atoms before the gas, 3×3 k-points and 540 eV", "whole_molecule": {"held_by": "6 bonds between its C and the face's Co, 3 bonds between its Co and the face's Co and 2 bonds between its O and the face's Co", "shortest_distances_Å": {"its C to the face's Co": 2.03, "its Co to the face's Co": 2.49, "its O to the face's Co": 2.12}, "its_most_stretched_bond": "Co–C, by 9%", "bader_charge_of_the_bound_molecule_e": -1.04, "binding_energy_eV": {"r²SCAN+rVV10": -2.72, "rev-vdW-DF2": -2.54, "optB88-vdW": -2.44, "spread": "0.28 eV (10%)"}, "vibrations": "calculated", "desorption": {"log10_prefactor_per_second_at_250_C": 18.9, "log10_rate_constant_per_second": {"r²SCAN+rVV10": [-7.0, -2.9], "rev-vdW-DF2": [-5.3, -1.5], "optB88-vdW": [-9.9, -4.4, -0.7]}}}, "fastest_reaction_by_r²SCAN+rVV10_at_250_C": {"equation": "CoCp(CO)₂ → Co(C₅H₅)(CO)* + CO*", "sort": "scission of its Co–CO bond", "lengths_at_its_top_Å": {"Co–C, parting": 2.41}, "bader_charge_of_the_gas's_atoms_at_its_end_e": -0.78, "reaction_energy_eV": {"r²SCAN+rVV10": -3.14, "rev-vdW-DF2": -2.72, "optB88-vdW": -2.74, "spread": "0.42 eV (13%)"}, "vibrations": "calculated and estimated", "log10_prefactor_per_second_at_250_C": 13.3}, "other_reactions": [{"equation": "CoCp(CO)₂ → Co(CO)₂* + C₅H₅*", "doubts": ["Some of these results are doubtful; see the notes after them."], "r²SCAN+rVV10": {"reaction_energy_eV": -2.86}, "notes_on_the_results": {"doubts": ["At 250 °C its product mostly falls back.", "Its top has no imaginary vibration among the atoms that were moved, so it's very flat, or needs more of the face to move.", "One of its bonds parts where no saddle was located, so its saddle is that of another stage."]}}, {"equation": "CoCp(CO)₂ → C₇H₄CoO₂* + H*, by C–H scission", "doubts": ["Some of these results are doubtful; see the notes after them."], "r²SCAN+rVV10": {"reaction_energy_eV": -2.42}, "notes_on_the_results": {"doubts": ["In its product's settled form a further bond (Co–C) is 50% longer than in the gas, and so has all but parted.", "Its reaction energy is that of a lower form of the product, to which no way was calculated."]}}]}, "SiO₂": {"cell": "1.45 nm², 101 atoms before the gas, 1×1 k-points and 540 eV", "whole_molecule": {"held_by": "1 hydrogen bond between its O and the face's H", "shortest_distances_Å": {"its O to the face's H": 2.02}, "bader_charge_of_the_bound_molecule_e": 0.07, "binding_energy_eV": {"r²SCAN+rVV10": -0.98, "rev-vdW-DF2": -0.83, "optB88-vdW": -1.13, "HSE06-D3(BJ)": -0.95, "ωB97M-V": -1.0, "spread": "0.30 eV (31%)"}, "vibrations": "calculated", "desorption": {"log10_prefactor_per_second_at_250_C": 17.5, "log10_rate_constant_per_second": {"r²SCAN+rVV10": [7.2, 9.2, 10.5], "rev-vdW-DF2": [9.1, 10.7, 11.8], "optB88-vdW": [5.5, 7.8, 9.3], "HSE06-D3(BJ)": [7.6, 9.5, 10.8], "ωB97M-V": [7.0, 9.1, 10.4], "spread": [3.6, 2.9, 2.5]}}}, "fastest_reaction_by_r²SCAN+rVV10_at_250_C": {"equation": "O–H* + CoCp(CO)₂ → O–Co(CO)₂* + CpH", "doubts": ["Some of these results are doubtful; see the notes after them."], "sort": "exchange of its C₅H₅ with the face's O–H", "lengths_at_its_top_Å": {"O–H, parting": 3.62, "H–C, forming": 1.1, "Co–O, forming": 2.19}, "vibrations": "calculated", "log10_prefactor_per_second_at_250_C": 13.1, "notes_on_the_results": {"doubts": ["Another proposed path, which might be lower, came to nothing in DFT."]}}, "other_reactions": [{"equation": "CoCp(CO)₂ → Co(C₅H₅)(CO)* + CO"}]}}, "inhibitor_on_the_clean_surfaces": {"Co(0001)": {"cell": "0.84 nm², 64 atoms before the gas, 3×3 k-points and 510 eV", "whole_molecule": {"held_by": "3 bonds between its C and the face's Co and 1 bond between its N and the face's Co", "shortest_distances_Å": {"its C to the face's Co": 2.02, "its N to the face's Co": 2.14}, "its_most_stretched_bond": "C–C, by 4%", "bader_charge_of_the_bound_molecule_e": -0.48, "binding_energy_eV": {"r²SCAN+rVV10": -2.09, "rev-vdW-DF2": -1.81, "optB88-vdW": -1.62, "spread": "0.47 eV (22%)"}, "vibrations": "calculated", "desorption": {"log10_prefactor_per_second_at_250_C": 18.7, "log10_rate_constant_per_second": {"r²SCAN+rVV10": [-6.0, -1.2, 2.0], "rev-vdW-DF2": [-2.6, 1.5], "optB88-vdW": [-0.4, 3.3, 5.8]}}}, "fastest_reaction_by_r²SCAN+rVV10_at_250_C": {"equation": "aniline → NHPh* + H*, by N–H scission", "doubts": ["Some of these results are doubtful; see the notes after them."], "sort": "scission of its N–H bond", "lengths_at_its_top_Å": {"N–H, parting": 1.51}, "bader_charge_of_the_gas's_atoms_at_its_end_e": -1.28, "reaction_energy_eV": {"r²SCAN+rVV10": -2.14, "rev-vdW-DF2": -1.84, "optB88-vdW": -1.65, "spread": "0.49 eV (23%)"}, "vibrations": "calculated", "log10_prefactor_per_second_at_250_C": 13.1, "notes_on_the_results": {"doubts": ["By r²SCAN+rVV10 at 250 °C its H could return within a second, so its rate holds only if that H is carried off.", "Its reaction energy is that of a lower form of the product, to which no way was calculated."]}}, "other_reactions": [{"equation": "aniline → C₆H₆N* + H*, by C–H scission", "r²SCAN+rVV10": {"reaction_energy_eV": -1.42}}]}, "SiO₂": {"cell": "1.45 nm², 101 atoms before the gas, 1×1 k-points and 540 eV", "whole_molecule": {"held_by": "1 hydrogen bond between its N and the face's H", "shortest_distances_Å": {"its N to the face's H": 1.73}, "bader_charge_of_the_bound_molecule_e": 0.11, "binding_energy_eV": {"r²SCAN+rVV10": -1.13, "rev-vdW-DF2": -1.03, "optB88-vdW": -1.3, "HSE06-D3(BJ)": -1.16, "ωB97M-V": -1.17, "spread": "0.27 eV (24%)"}, "vibrations": "calculated", "desorption": {"log10_prefactor_per_second_at_250_C": 17.4, "log10_rate_constant_per_second": {"r²SCAN+rVV10": [5.1, 7.5, 9.0], "rev-vdW-DF2": [6.3, 8.5, 9.9], "optB88-vdW": [3.1, 5.8, 7.7], "HSE06-D3(BJ)": [4.7, 7.2, 8.8], "ωB97M-V": [4.7, 7.1, 8.7], "spread": [3.2, 2.7, 2.2]}}}, "fastest_reaction_by_r²SCAN+rVV10_at_250_C": {"equation": "OH* + aniline → NHPh* + H₂O", "doubts": ["Some of these results are doubtful; see the notes after them."], "sort": "condensation of its N–H with the face's O–H group", "lengths_at_its_top_Å": {"N–H, parting": 1.34, "O–H, parting": 1.34, "Si–N, forming": 1.85, "H–O, forming": 1.18}, "desorption_barrier_of_the_by_product_eV": {"r²SCAN+rVV10": 0.5, "rev-vdW-DF2": 0.38, "optB88-vdW": 0.46, "HSE06-D3(BJ)": 0.39, "ωB97M-V": 0.47, "spread": "0.12 eV (24%)"}, "vibrations": "calculated", "log10_prefactor_per_second_at_250_C": 11.8, "notes_on_the_results": {"doubts": ["An approximate top stands in for its transition state, so its rate is rough.", "Its top is a saddle that a separate search of ours found, and wasn't converged again here."]}}, "other_reactions": [{"equation": "aniline → NHPh* + H*, by N–H scission, opening one of the face's Si–O bonds", "r²SCAN+rVV10": {"reaction_energy_eV": -0.46}, "notes_on_the_results": {"doubts": ["At 250 °C its product mostly falls back."]}}]}}, "inhibitor_layers": {"Co(0001)": {"form": "a layer of C₆H₆N from aniline, held by N–Co and C–Co bonds (aniline → C₆H₆N* + ½ H₂)", "molecules_in_the_cell": 3, "molecules_per_nm2": 2.0, "height_Å": 2.6, "bonds_to_the_face": {"N–Co": {"for_each_molecule": 2.0, "mean_Å": 2.08}, "C–Co": {"for_each_molecule": 5.0, "mean_Å": 2.14}}, "share_of_the_face_hidden_from_above": 0.78, "widest_opening_with_one_missing_Å": 7.0, "energy_of_adding_the_first_eV": {"r²SCAN+rVV10": -1.77, "rev-vdW-DF2": -1.46, "optB88-vdW": -1.27, "spread": "0.50 eV (28%)"}, "loss_by_H₂": {"equation": "C₆H₆N* + H₂ → aniline + H*", "doubts": ["Some of these results are doubtful; see the notes after them."], "reaction_energy_with_the_by_product_in_the_gas_eV": {"r²SCAN+rVV10": 0.44, "rev-vdW-DF2": 0.56, "optB88-vdW": 0.47, "spread": "0.12 eV (27%)"}, "vibrations": "calculated", "log10_rate_per_molecule_per_second": {"r²SCAN+rVV10": [-1.0, -0.2, 0.4], "rev-vdW-DF2": [-0.8, 0.0, 0.6], "optB88-vdW": [-1.4, -0.5, 0.2], "spread": [0.6, 0.5, 0.4]}, "notes_on_the_results": {"doubts": ["This is of H₂'s binding. No bound state of the whole molecule was found.", "The layer is crowded, in that its weakest molecule gains 0.4 eV less than a lone one in r²SCAN+rVV10. Any one molecule's loss can relieve that, so a fast loss may only thin the layer."]}}}, "SiO₂": {"form": "a layer of C₆H₆N from aniline, held by N–Si bonds, in place of some of the face's OH (aniline + OH* → C₆H₆N* + H₂O)", "molecules_in_the_cell": 5, "molecules_per_nm2": 3.4, "height_Å": 3.9, "bonds_to_the_face": {"N–Si": {"mean_Å": 1.7}}, "hydrogen_bonds": {"the face's O–H to its N": {"for_each_molecule": 0.2, "mean_Å": 1.78}, "its N–H to the face's O": {"for_each_molecule": 0.2, "mean_Å": 2.17}}, "share_of_the_face_hidden_from_above": 0.81, "widest_opening_from_above_Å": 3.2, "energy_of_adding_the_first_eV": {"r²SCAN+rVV10": 0.11, "rev-vdW-DF2": 0.12, "optB88-vdW": -0.07, "HSE06-D3(BJ)": -0.05, "ωB97M-V": 0.0, "spread": "0.19 eV (173%)"}, "notes_on_the_results": {"doubts": ["By r²SCAN+rVV10 this form wouldn't be taken up in 100 s at 100 Pa and then stay for a second, between 100 and 300 °C, so the layer may not form.", "At 200 °C, with the inhibitor at 100 Pa and what it gives off at 0.1 Pa, this layer's free energy is about 0.4 eV a cell above that of a layer of 1 molecule, by r²SCAN+rVV10 and a lone molecule's thermal terms. So it would fill only with more of the inhibitor, or less of that gas."]}}}, "precursor_on_a_full_layer": {"Co(0001)": {"cell": "1.47 nm², with 151 atoms in the slab and its layer, 2×2 k-points and a cutoff of 540 eV", "doubts": ["Some of these results are doubtful; see the notes after them."], "not_searched": ["The clean face's reaction CoCp(CO)₂ → C₇H₄CoO₂* + H*, by C–H scission wasn't searched here.", "The products of scission of its Co–C₅H₅ bond didn't keep their bonds as DFT relaxed them."], "whole_molecule": {"held_by": "no bond or hydrogen bond, going by distances", "shortest_distances_Å": {"its Co to an inhibitor's H": 2.75}, "height_of_its_Co_above_the_undisturbed_layer's_highest_heavy_atom_Å": 2.8, "bader_charge_of_the_bound_molecule_e": 0.0, "binding_energy_eV": {"r²SCAN+rVV10": -0.8, "rev-vdW-DF2": -0.71, "optB88-vdW": -0.94, "spread": "0.23 eV (29%)"}, "vibrations": "estimated", "desorption": {"log10_prefactor_per_second_at_250_C": 17.2, "log10_rate_constant_per_second": {"r²SCAN+rVV10": [9.0, 10.6, 11.6], "rev-vdW-DF2": [10.1, 11.4, 12.4], "optB88-vdW": [7.4, 9.3, 10.5], "spread": [2.7, 1.9]}}}, "other_reactions": [{"equation": "[C₆H₅N]H* + CoCp(CO)₂ → [C₆H₅N]Co(CO)₂* + CpH, where the inhibitor's group is in square brackets", "r²SCAN+rVV10": {"reaction_energy_with_the_by_product_in_the_gas_eV": -0.49}}], "notes_on_the_results": {"doubts": ["The search moved inhibitors by up to 1.9 Å across the face, and the energies include that. No barrier to those moves was calculated, so the layer may block more than this shows."]}}, "SiO₂": "It wasn't calculated, since this layer isn't shown to stay at any of these temperatures, by any of the methods."}, "precursor_on_a_layer_with_one_molecule_missing": {"Co(0001)": {"cell": "1.47 nm², with 138 atoms in the slab and its layer, 2×2 k-points and a cutoff of 540 eV", "not_searched": ["The clean face's reaction CoCp(CO)₂ → C₇H₄CoO₂* + H*, by C–H scission wasn't searched here."], "whole_molecule": {"held_by": "bonding of its C to the face's Co, bonding of its Co to the face's Co and bonding of its O to the face's Co", "shortest_distances_Å": {"its C to the face's Co": 1.99}, "height_of_its_Co_above_the_undisturbed_layer's_highest_heavy_atom_Å": 0.0, "bader_charge_of_the_bound_molecule_e": -1.27, "binding_energy_eV": {"r²SCAN+rVV10": -2.73, "rev-vdW-DF2": -2.72, "optB88-vdW": -2.67, "spread": "0.06 eV (2%)"}, "vibrations": "estimated", "desorption": {"log10_prefactor_per_second_at_250_C": 18.8, "log10_rate_constant_per_second": {"r²SCAN+rVV10": [-13.1, -7.0, -2.9], "rev-vdW-DF2": [-13.0, -6.9, -2.8], "optB88-vdW": [-12.4, -6.4, -2.4], "spread": [0.7, 0.6, 0.5]}}}, "other_reactions": [{"equation": "[C₆H₅N]H* + CoCp(CO)₂ → [C₆H₅N]Co(CO)₂* + CpH, where the inhibitor's group is in square brackets, and the product has changes beyond this equation (1 CO parted from the Co)", "doubts": ["Some of these results are doubtful; see the notes after them."], "notes_on_the_results": {"doubts": ["Other bonds changed too, or an inhibitor was pushed up, and the energies include that."]}}]}, "SiO₂": "It wasn't calculated, since this layer isn't shown to stay at any of these temperatures, by any of the methods."}, "comparison": {"about": "These are calculated steps on ideal slabs, and no forecast of whether or where a film grows, even where the methods agree. A rule that we built on such steps called 22 of 50 published cases of selective deposition rightly (44%), where always saying “no selectivity” gets 25. What follows comes from the same states as the rates above. The precursor's uptake is how often an empty site gains it for at least a second. Where the bound molecule stays that long, every collision is assumed to count, less any that a calculated saddle before that state turns back. Otherwise it's the collisions times the chance of its likeliest reaction that leaves its central atom there. It has a range where a product can fall back or carry that atom off, or where the whole molecule, if it ignored its neighbours, would fill most sites but leaves within a second, as the further step that uses that state up takes a second or no time. Where r²SCAN+rVV10 has a by-product leave within that second, its calculated exit is the further step, and gives no range. By our own criterion the inhibitor stays where a lone molecule takes the layer's form within 100 s at 100 Pa, and then can't return to the gas within a second. A form that loses an H to a metal, or an acidic one to a bare metallic nitride's N or a metal's adsorbed O (whose hop to the metal is assumed), stays instead unless it's over 0.2 eV uphill in free energy, with that H adsorbed or gone as H₂ at 0.1 Pa, and always where we lack the H's energy. The layer is then taken to be complete, unless heat removes one of its molecules, or takes one over the top of a scission on a metal (other than a β hydrogen's), within a second, which may only thin it, and the precursor then has no rate. Nor has it where a form that wouldn't last crosses such a top, or loses one of two fragments other than H, sooner than it returns to the gas. Otherwise, where no form stays the surface is taken to be clean, though a few molecules may still break there, and where only another form does, whose layer wasn't calculated, the precursor has no rate. A layer is full by our own cut-off on what a further molecule gains, and a missing molecule's site is as it was before the inhibitor came. Further bonds, cross-links and reactions of a molecule's leftover ligands are left out, and only a few sorts of loss were searched. A form that has given off a by-product is assumed not to return, though on a hydroxylated oxide it might, by taking a neighbouring OH's proton.", "the_inhibitor's_fate": {"Co(0001)": {"note": "These leave out its decomposition, which has no calculated rate.", "r²SCAN+rVV10": ["stays unless it decomposes", "stays unless it decomposes", "stays unless it decomposes"], "rev-vdW-DF2": ["stays unless it decomposes", "stays unless it decomposes", "stays unless it decomposes"], "optB88-vdW": ["stays unless it decomposes", "stays unless it decomposes", "stays unless it decomposes"]}, "SiO₂": {"r²SCAN+rVV10": ["reacts too slowly to stay", "reacts too slowly to stay", "reacts too slowly to stay"], "rev-vdW-DF2": ["reacts too slowly to stay", "reacts too slowly to stay", "reacts too slowly to stay"], "optB88-vdW": ["reacts too slowly to stay", "reacts too slowly to stay", "reacts too slowly to stay"], "HSE06-D3(BJ)": ["reacts too slowly to stay", "reacts too slowly to stay", "reacts too slowly to stay"], "ωB97M-V": ["reacts too slowly to stay", "reacts too slowly to stay", "reacts too slowly to stay"]}}, "log10_of_the_precursor's_uptake_on_Co(0001)_over_that_on_SiO₂": {"without the inhibitor": {"rev-vdW-DF2": [18.4, 15.8, 13.9], "optB88-vdW": [14.1, 12.3]}}, "at_250_C": {"the inhibitor": "By r²SCAN+rVV10, on Co(0001) the inhibitor stays unless it decomposes, and on SiO₂ it reacts too slowly to stay. On Co(0001) H₂ removes a better-held molecule of the layer in about 10^0 s (C₆H₆N* + H₂ → aniline + H*, +0.4 eV), which may only thin it, as it's crowded. What that leaves can differ from the calculated gap. On Co(0001) no rate is given for the layer's loss by heat. On SiO₂ the inhibitor would react in about 10^4.9 s, so a longer dose or a slightly lower barrier would leave some of it. On SiO₂ the inhibitor's own barrier is rough, as its top is no saddle. The film's own surface is like Co(0001), so in this model further doses of the inhibitor would fare on the film as they do there.", "without the inhibitor": "By r²SCAN+rVV10, on Co(0001) the precursor binds by 2.7 eV and stays, and is assumed to be taken up at every collision, which is an upper limit, as any barrier on its way in is left out. On SiO₂ the precursor is taken up by reacting (O–H* + CoCp(CO)₂ → O–Co(CO)₂* + CpH), at under 10^-10 s⁻¹. On SiO₂ that reaction may have an easier way than the one that is given, so the rate may be too low. Its calculated uptake is at least tenfold faster on Co(0001) by all 3 methods."}}, "run_times": {"about": "Measured hours of all the calculations that this pair draws on, most of which other records share. A card is a GPU.", "programs": ["dft", "dft", "PET-MAD-S 1.6.0", "PET-OMat-S 1.0.0", "dft-python", "simple-dftd3 1.7"], "r²SCAN+rVV10": {"core_hours": 3509.96}, "rev-vdW-DF2": {"core_hours": 123.02}, "optB88-vdW": {"core_hours": 131.24}, "HSE06-D3(BJ)": {"core_hours": 23.96, "card_hours": 0.13}, "ωB97M-V": {"core_hours": 180.38, "card_hours": 0.25}, "searches, and other runs": {"core_hours": 590.23, "card_hours": 0.3}}}